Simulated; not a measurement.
{"formula": "Ag5IO6", "space_group": "R-3c", "property": "elastic stiffness", "method": {"name": "r²SCAN, from the stresses under strains of about 1% with the atoms relaxed, at 0 K", "program": "dft", "known_error": "In our tests of r²SCAN on semiconductors and insulators without moments, the bulk modulus was typically 6% from the measured one (167 crystals), and the shear modulus 4%, mostly too high (57). The strained cells have tetrahedra with Blöchl's correction."}, "notes": ["The constants are the independent ones, in Voigt's notation, with x along a and y in the plane of a and b.", "The first three moduli are a polycrystal's, as Hill's means of Reuss's and Voigt's bounds, and they give the sound speeds and the Debye temperature. The hydrostatic bulk modulus is a single crystal's, in the limit of zero pressure. The minimum conductivity is Cahill's estimate of what vibrations alone would carry in the same solid fully disordered, at high temperature, and isn't the crystal's.", "An elastically stable crystal can still have unstable vibrations.", "The values leave out spin–orbit coupling."], "caution": "The crystal's structure or ground state is in some doubt; see the notes after the results.", "values": {"bulk_modulus_GPa": 102, "shear_modulus_GPa": 16.2, "young_modulus_GPa": 46.2, "poisson_ratio": 0.42, "elastically_stable": true, "elastic_constants_GPa": {"C11": 115, "C12": 87.2, "C13": 93.5, "C33": 152, "C44": 17.2, "C14": -3.3}, "density_g_per_cm3": 7.74, "hydrostatic_bulk_modulus_GPa": 100, "bulk_modulus_bounds_GPa": [100, 103], "shear_modulus_bounds_GPa": [15.6, 16.8], "universal_anisotropy_index": 0.41, "bulk_over_shear_modulus": 6.27, "young_moduli_along_x_y_z_GPa": [40.5, 40.5, 65.7], "linear_compressibilities_along_x_y_z_per_TPa": [4.43, 4.43, 1.13], "longitudinal_sound_speed_km_per_s": 3.99, "transverse_sound_speed_km_per_s": 1.45, "mean_sound_speed_km_per_s": 1.64, "debye_temperature_K": 205, "minimum_lattice_thermal_conductivity_W_per_m_K": 0.67}, "structure": {"cell": {"a": 5.9, "c": 32.557}, "sites": [["Ag", "12c", 0, 0, 0.1486], ["Ag", "18e", 0.2962, 0, 0.25], ["I", "6b", 0, 0, 0], ["O", "36f", 0.051, 0.2873, 0.4666]], "relaxed_in": "r²SCAN", "starting_structure": "a measured one from the Crystallography Open Database"}, "ground_state": {"method": "r²SCAN", "program": "dft", "energy_above_hull_meV_per_atom": 0, "magnetic_order": "none"}, "notes_on_the_results": {"notes": ["The remaining notes are on the crystal's structure and ground state.", "The ground state's band edges weren't searched for again with spin–orbit coupling, so its gap with that may be too wide.", "In r²SCAN, a gap as narrow as this crystal's is often half the real one, or less."]}, "run_times": {"this_property": ["r²SCAN relaxation in a fixed cell for the elastic constants, 5 runs (24 atoms, 11×11×11 k-mesh): from 37 s (1 step) to 2.5 min (6 steps) on 16 vCPUs (AMD EPYC), summing to 8.2 min.", "r²SCAN single point for the elastic constants (24 atoms, 11×11×11 k-mesh): 37 s on 16 vCPUs (AMD EPYC).", "Together these used 2.4 vCPU-hours."]}}